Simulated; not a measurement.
{"formula": "TaCr2B6", "space_group": "P6/mmm", "property": "magnetocrystalline anisotropy and orbital moments", "method": {"name": "r²SCAN with spin–orbit coupling, in the projected form, by second variation, summed by tetrahedra", "program": "dft", "known_error": "On 20 ferromagnetic metals in our tests, given their measured structures and orders, it had the measured easy direction for 16 and the anisotropy constant within a factor of two for 10, but another order can reverse its sign. r²SCAN has no unique form for spins that can tilt. On 60 random magnets with small cells, in the DFT code but with smearing, older PAW data and coarser k-meshes, the spin–orbit part in its multicollinear form, which we trust less, differed from the projected form's by a median of 21%, and had the other sign for 6. In the projected form, second variation came within 10% of self-consistent runs for 56 of the 58 of those that had both."}, "notes": ["In the calculated order, spins are opposed in all of the Cr–Cr pairs at 3.01 Å and in none at 3.20 Å. The real crystal's pattern can be another.", "With so heavy an element, second variation can be a third off a self-consistent result.", "The anisotropy is for 0 K, and includes the dipolar energy. We haven't tested the orbital moments against measurements.", "The remaining notes are on the crystal's structure and ground state.", "r²SCAN puts the magnetic metals Cr, Fe and Co too low in energy beside many of their compounds, so one that has been made can seem unstable, most of all where that element is among its competing phases.", "r²SCAN can give a metal moments that are too large, or that the real one lacks, and can choose the wrong order."], "structure": {"cell": {"a": 5.214, "c": 3.198}, "sites": [["Ta", "1a", 0, 0, 0], ["Cr", "2c", "1/3", "2/3", 0], ["B", "6k", 0.3374, 0, 0.5]], "relaxed_in": "r²SCAN", "starting_structure": "a calculated one from the Alexandria database"}, "values": {"anisotropy_constant_MJ_per_m3": 1.49, "anisotropy_energy_meV_per_magnetic_atom": 0.35, "easy_axis": "c", "direction_is_clear_of_the_k_point_error": true, "orbital_moments_μB": {"spins along c": {"Cr": 0.025}, "spins along a": {"Cr": 0.01}}}, "ground_state": {"method": "r²SCAN", "program": "dft", "energy_above_hull_meV_per_atom": 22, "magnetic_order": "antiferromagnetic"}, "notes_on_the_results": {"notes": ["Spin–orbit coupling is added to the collinear state by second variation. In r²SCAN the spin moments within atomic spheres are Cr ±2.15 μB.", "The easy axis is c. Spins at right angles to it, along a, cost 0.350 meV per magnetic atom more, so K = 1.49 MJ/m³, to within about 0.09 from the k-points and how they are summed.", "In meV per magnetic atom, the energy along a less that along c is made of +0.323 from spin–orbit coupling in second variation with smearing, −0.008 from removing the smearing and +0.035 from the dipolar fields between the atoms (without a sample's shape). Half the change in each element's spin–orbit energy is Ta +0.442, Cr −0.133, B +0.000. That splits what two elements cause together equally between them, and would add up to the first part if second order were exact.", "Orbital moments are means over a site's atoms, projected on orthogonalised (Löwdin) atomic orbitals, in second variation, and positive where parallel to the atom's spin.", "The dipolar part is summed over the spin density of the run without spin–orbit coupling. It leaves out each atom's field on itself, taking an atom to be all the points that lie nearest to it. With touching spheres as the atoms, it would be +0.034 meV per magnetic atom, in place of +0.035.", "In its projected form, r²SCAN sees the spin density only along the direction that is being tested, so a tilt of the spins away from that direction has no exchange field.", "The finest k-mesh has 4,704 points. The directions' energies are summed on it by tetrahedra, which have no smearing but converge more slowly with the k-mesh. The density, the spin and orbital moments and the elements' shares have a Gaussian smearing of 0.1 eV. The PAW data and the cutoff, of 528 eV, are the defaults of the DFT code."]}, "run_times": {"this_property": ["r²SCAN single point (9 atoms, 588 k-points, spin-polarised): 14 s on 4 vCPUs (Intel Xeon).", "NumPy and SciPy, dipolar sum over the spin density: 4 s on 4 vCPUs (Intel Xeon).", "r²SCAN single point with force-theorem magnetic anisotropy, continued from the converged state (9 atoms, 588 k-points, 4,704-point k-mesh for the non-self-consistent bands, spin-polarised): 1.9 min on 4 vCPUs (Intel Xeon).", "Together these used 8.7 vCPU-minutes."]}}